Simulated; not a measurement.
{"title": "Surface group's replacement, on GaN(10-10), with one NH₂ on each top Ga and one H on each top N: N₂H₄ replaces a surface NH₂ with NHNH₂, releasing NH₃", "sort": "surface group's replacement", "process": "Steps of this sort occur in a surface's treatment before or during atomic layer deposition. These molecules and this surface are one of many combinations that were calculated for comparison, and need not be a working process.", "equation": "NH₂* + N₂H₄ → NHNH₂* + NH₃", "notation": "A star marks what is bound to the surface.", "surface": "GaN(10-10), with one NH₂ on each top Ga and one H on each top N", "molecules": ["N₂H₄, hydrazine", "NH₃, ammonia"], "series": [{"series": "on several surfaces: N₂H₄ replaces a surface NH₂ with NHNH₂, releasing NH₃", "what_changes": "the surface", "here": "GaN(10-10), with one NH₂ on each top Ga and one H on each top N"}, {"series": "on GaN(10-10), with one NH₂ on each top Ga and one H on each top N: HY replaces a surface NH₂ with Y, releasing NH₃", "what_changes": "the molecule HY", "here": "N₂H₄"}], "method": {"slab": "The slab was cut from the bulk crystal, with 4 bilayers and the same ending on its back. That and the lowest 2 bilayers are held. The best arrangements from annealing with the learned potential PET-MAD-S were at most 0.01 eV lower in DFT. The cell has r²SCAN+rVV10's own lattice constants. For this record DFT relaxed all but the 72 held atoms of the slab's 144 (Ga₄₈N₆₀H₃₆), in a periodic cell of 10.85 by 10.35 Å at 118° (0.99 nm²) that is 30 Å high.", "dft": "Plane-wave PAW DFT in our DFT code, with a cutoff of 510 eV (around which the plane waves fade out), the Γ point alone, Gaussian smearing of 0.01 eV and a dipole correction. Each gas is one molecule in a box, at the same cutoff. Structures were converged on r²SCAN+rVV10's own forces, to 0.03 eV/Å unless a doubt says otherwise, by our optimiser, in which a learned potential only chooses the next point. Each energy is then a single point with a search for lower electronic states, magnetic ones included. The values in HSE06-D3(BJ), rev-vdW-DF2, RPBE and ωB97M-V are such single points on r²SCAN+rVV10's structures, and not those methods' own minima or saddles. RPBE has no dispersion term, so can put a state that dispersion binds, as it does a large adsorbed molecule, far too high.", "search": "Paths were searched with the potential PET-MAD (PET-MAD-S 1.6, learned from r²SCAN without spin), with D3(BJ) added. From 2 choices of reacting atoms it relaxed 205 poses with the bonds half made, tried to climb from 20 of them to saddles, and drove the bonds from 20 other starts, and found 6 paths, repeats included. The choices were of these sorts: in place of an NH₂ bonded to one Ga, with the molecule's hydrogen going straight to the NH₂; in place of an NH₂ bonded to one Ga, with the molecule's proton passed on by an NH₂ bonded to one Ga. A second learned potential made 134 further searches for saddles and relaxed 200 poses of the adsorbed gas. The path that is given began as the second potential's proposal. 8 of the lowest paths were then tried in DFT. The record gives one that runs downhill from the gas if there is one, and otherwise the lowest, preferring those without side reactions. Each saddle has a negative curvature in DFT, and was followed down on both sides. A lower path, or another reaction altogether, may exist. Any barrier between the gas and the path's start wasn't searched for in DFT.", "zero_point_terms": "They are harmonic, from the vibrations of 14 atoms at and around the reacting bonds, with all the others held. Each is for r²SCAN+rVV10's own states, and needn't suit a method whose value is between others.", "warnings": "The optimiser's points go through the program's interface for dynamics, which can warn of a trajectory's energy whenever the search jumps to an unrelated structure. A real change of electronic state at a given structure shows against its single point, and is then listed as a doubt."}, "known_errors": ["This sort of step hasn't been checked against measurements. Where 17 of our saddles' energies from the gas were set against experiments, mostly for small molecules on silicon and metals, r²SCAN+rVV10 was off by 0.38 eV on average (70% of their mean size), and too low in 16. On the same structures the error was 0.30 eV (55%) in rev-vdW-DF2, 0.28 eV (51%) in RPBE.", "In 97 random steps of this kind, searched with one potential, a second search with twice the tries found a path more than 0.1 eV lower, or one with no barrier, in 16, where barriers averaged 0.9 eV. Three slower ones hadn't ended, and neither search can find a mechanism that wasn't among its routes.", "On our structures, mostly of non-metals, VASP's single points repeated 133 of r²SCAN+rVV10's barriers to 0.008 eV on average (1% of their mean size), and 159 reaction energies to 0.012 eV (1%). A finer k-mesh moved such values by under 0.01 eV on average (under 1%), and by 0.17 eV at most.", "Energies are electronic ones, extrapolated to no smearing, with no zero-point, thermal or entropy terms and no spin–orbit coupling. They hold for this slab and coverage, and the slab's size wasn't varied for this case."], "doubts": ["Some of these results are doubtful; see the notes after them."], "reacting_bonds": {"site_and_mechanism": "in place of an NH₂ bonded to one Ga, with the molecule's hydrogen going straight to the NH₂", "bonds_to_form": ["H147–N109", "Ga89–N145"], "bonds_to_break": ["N145–H147"], "bonds_free_to_break_or_stay": ["Ga89–N109"]}, "outcome": "One saddle was found on the path.", "values": [{"quantity": "barrier", "definition": "The energy of the saddle less that of the path's start.", "eV": {"r²SCAN+rVV10": 1.79, "HSE06-D3(BJ)": 1.92, "rev-vdW-DF2": 1.78, "RPBE": 2.06, "ωB97M-V": 1.9}, "agreement": "The slab's 4 methods with dispersion span 0.14 eV, or 8% of r²SCAN+rVV10's value.", "zero_point_term_to_add_eV": {"r²SCAN+rVV10": -0.08}}, {"quantity": "saddle's energy from the gas", "definition": "The energy of the saddle less that of the reactants apart. It's negative where the saddle lies below the gas's level.", "eV": {"r²SCAN+rVV10": 1.19, "HSE06-D3(BJ)": 1.32, "rev-vdW-DF2": 1.26, "RPBE": 2.08, "ωB97M-V": 1.35}, "agreement": "The slab's 4 methods with dispersion agree on the sign, and span 0.16 eV, or 13% of r²SCAN+rVV10's value. RPBE, without dispersion, has the same sign as r²SCAN+rVV10.", "zero_point_term_to_add_eV": {"r²SCAN+rVV10": 0.0}}, {"quantity": "reverse barrier", "definition": "The energy of the saddle less that of the path's end.", "eV": {"r²SCAN+rVV10": 1.63, "HSE06-D3(BJ)": 1.71, "rev-vdW-DF2": 1.62, "RPBE": 1.92, "ωB97M-V": 1.75}, "agreement": "The slab's 4 methods with dispersion span 0.13 eV, or 8% of r²SCAN+rVV10's value.", "zero_point_term_to_add_eV": {"r²SCAN+rVV10": -0.02}}, {"quantity": "adsorption energy", "definition": "The energy of the path's start less that of the reactants apart. It's negative where the gas binds, before it reacts. Only places near the reacting sites were searched.", "eV": {"r²SCAN+rVV10": -0.59, "HSE06-D3(BJ)": -0.61, "rev-vdW-DF2": -0.53, "RPBE": 0.02, "ωB97M-V": -0.55}, "agreement": "The slab's 4 methods with dispersion agree on the sign, and span 0.08 eV, or 14% of r²SCAN+rVV10's value.", "zero_point_term_to_add_eV": {"r²SCAN+rVV10": 0.08}}, {"quantity": "reaction energy", "definition": "The energy of the products apart less that of the reactants apart. It's negative where the step releases energy. The surface after was relaxed from this path's end, and may not be in its lowest form.", "eV": {"r²SCAN+rVV10": -0.02, "HSE06-D3(BJ)": 0.01, "rev-vdW-DF2": -0.01, "RPBE": 0.14, "ωB97M-V": -0.01}, "agreement": "The slab's 4 methods with dispersion lie on both sides of zero, and span 0.03 eV.", "zero_point_term_to_add_eV": {"r²SCAN+rVV10": -0.05}}, {"quantity": "reaction energy to the lowest product found", "definition": "The same equation's energy, to the lowest product of a separate search over sites and conformers, which a learned potential proposed and DFT relaxed. No path to that product was calculated. This case's series take this value. Its route or site, before it relaxed: in place of an NH₂ bonded to one Ga, with the molecule's hydrogen going straight to the NH₂. In it Ga89 is bonded to N145, N80, N83 and N95; N145 is bonded to H148, N146 and Ga89.", "eV": {"r²SCAN+rVV10": -0.21, "HSE06-D3(BJ)": -0.21, "rev-vdW-DF2": -0.22, "RPBE": -0.01, "ωB97M-V": -0.17}, "agreement": "The slab's 4 methods with dispersion agree on the sign, and span 0.05 eV, or 24% of r²SCAN+rVV10's value."}, {"quantity": "reaction energy before anything leaves", "definition": "The energy of the path's end less that of the reactants apart.", "eV": {"r²SCAN+rVV10": -0.43, "HSE06-D3(BJ)": -0.4, "rev-vdW-DF2": -0.37, "RPBE": 0.15, "ωB97M-V": -0.4}, "agreement": "The slab's 4 methods with dispersion agree on the sign, and span 0.06 eV, or 14% of r²SCAN+rVV10's value. RPBE, without dispersion, has the opposite sign to r²SCAN+rVV10.", "zero_point_term_to_add_eV": {"r²SCAN+rVV10": 0.02}}, {"quantity": "desorption energy of what leaves", "definition": "The energy of the products apart less that of the path's end. It includes the surface's relaxation afterwards, and no barrier to it was searched for.", "eV": {"r²SCAN+rVV10": 0.41, "HSE06-D3(BJ)": 0.41, "rev-vdW-DF2": 0.35, "RPBE": -0.01, "ωB97M-V": 0.39}, "agreement": "The slab's 4 methods with dispersion agree on the sign, and span 0.06 eV, or 15% of r²SCAN+rVV10's value.", "zero_point_term_to_add_eV": {"r²SCAN+rVV10": -0.07}}], "rate_constants": {"about": "log₁₀ of rates in s⁻¹ over one saddle at one site, by harmonic transition-state theory. Each takes its method's energies, and r²SCAN+rVV10's quantum vibrations of the atoms that the zero-point terms cover, with those under 50 cm⁻¹ raised to that. The spread is that of the methods with dispersion. It isn't the whole error, since tunnelling, other paths, anharmonic motion and the other atoms' entropy are left out. None is given where a barrier is too low for the theory, or from a molecule that the method binds by under 3kT. They haven't been checked against measurements, and aren't rates of growth or etching.", "tables": [{"of": "From the gas over the saddle. It's for a free site and an ideal gas at 1 Torr, and holds while adsorbed molecules mostly desorb again. None is given where they would mostly fill the site.", "rates": [{"celsius": 100, "log10_per_second": {"r²SCAN+rVV10": -15.2, "HSE06-D3(BJ)": -16.9, "rev-vdW-DF2": -16.1, "RPBE": -27.1, "ωB97M-V": -17.3}, "spread_in_decades": 2.1}, {"celsius": 200, "log10_per_second": {"r²SCAN+rVV10": -11.8, "HSE06-D3(BJ)": -13.1, "rev-vdW-DF2": -12.5, "RPBE": -21.2, "ωB97M-V": -13.5}, "spread_in_decades": 1.7}, {"celsius": 300, "log10_per_second": {"r²SCAN+rVV10": -9.5, "HSE06-D3(BJ)": -10.6, "rev-vdW-DF2": -10.1, "RPBE": -17.3, "ωB97M-V": -10.9}, "spread_in_decades": 1.4}, {"celsius": 400, "log10_per_second": {"r²SCAN+rVV10": -7.9, "HSE06-D3(BJ)": -8.8, "rev-vdW-DF2": -8.4, "RPBE": -14.5, "ωB97M-V": -9.1}, "spread_in_decades": 1.2}]}, {"of": "From the path's start over the saddle. The molecule can desorb instead, so this doesn't rank gases by how readily they react.", "rates": [{"celsius": 100, "log10_per_second": {"r²SCAN+rVV10": -10.8, "HSE06-D3(BJ)": -12.7, "rev-vdW-DF2": -10.8, "RPBE": null, "ωB97M-V": -12.3}, "spread_in_decades": 1.9}, {"celsius": 200, "log10_per_second": {"r²SCAN+rVV10": -5.9, "HSE06-D3(BJ)": -7.4, "rev-vdW-DF2": -5.9, "RPBE": null, "ωB97M-V": -7.1}, "spread_in_decades": 1.5}, {"celsius": 300, "log10_per_second": {"r²SCAN+rVV10": -2.7, "HSE06-D3(BJ)": -3.9, "rev-vdW-DF2": -2.7, "RPBE": null, "ωB97M-V": -3.7}, "spread_in_decades": 1.2}, {"celsius": 400, "log10_per_second": {"r²SCAN+rVV10": -0.5, "HSE06-D3(BJ)": -1.5, "rev-vdW-DF2": -0.4, "RPBE": null, "ωB97M-V": -1.3}, "spread_in_decades": 1.1}]}, {"of": "Backwards from the path's end over the saddle. The molecule can desorb instead, so this doesn't rank gases by how readily they react.", "rates": [{"celsius": 100, "log10_per_second": {"r²SCAN+rVV10": -10.2, "HSE06-D3(BJ)": -11.4, "rev-vdW-DF2": -10.2, "RPBE": null, "ωB97M-V": -11.8}, "spread_in_decades": 1.6}, {"celsius": 200, "log10_per_second": {"r²SCAN+rVV10": -5.7, "HSE06-D3(BJ)": -6.6, "rev-vdW-DF2": -5.7, "RPBE": null, "ωB97M-V": -7.0}, "spread_in_decades": 1.3}, {"celsius": 300, "log10_per_second": {"r²SCAN+rVV10": -2.8, "HSE06-D3(BJ)": -3.5, "rev-vdW-DF2": -2.8, "RPBE": null, "ωB97M-V": -3.8}, "spread_in_decades": 1.0}, {"celsius": 400, "log10_per_second": {"r²SCAN+rVV10": -0.8, "HSE06-D3(BJ)": -1.4, "rev-vdW-DF2": -0.7, "RPBE": null, "ωB97M-V": -1.6}, "spread_in_decades": 0.9}]}]}, "states": {"about": "All of these are r²SCAN+rVV10's, unless a key names another method. An atom's number is its place in the cell, and a bonded neighbour is any atom within about 1.3 times the sum of the covalent radii, which at a saddle can be a mere contact. Energies count from the surface before the step, with any arriving gas far away. An imaginary wavenumber is from DFT's curvature along a direction that the optimiser's model gave, so its size is a lower limit. Stiff vibrations are the harmonic ones above 1300 cm⁻¹, of the atoms around the reacting bonds alone. A slab's gap and edges are those of the whole thin slab at its k-points, surface states and underside included, so they aren't the material's own. Where a molecule has no bound empty level, its LUMO is a state of its box. The dipole is the whole cell's, and is positive where its positive end is on top.", "in_order": [{"state": "the surface before the step", "is": "a minimum", "lengths_Å": {"Ga89–N109": 1.89}, "stiff_vibrations_per_cm": [1580, 3357, 3431, 3542], "bonded_neighbours_Å": {"Ga89": "N109 1.89, N83 1.95, N80 1.96, N95 1.96", "N109": "H110 1.01, H111 1.02, Ga89 1.89"}, "bader_charges_e": {"Ga89": 1.69, "N109": -1.31}, "gap_eV": {"r²SCAN+rVV10": 2.59, "HSE06-D3(BJ)": 3.58}, "band_edges_from_the_vacuum_eV": {"r²SCAN+rVV10": {"highest_filled": -5.07, "lowest_empty": -2.48}, "HSE06-D3(BJ)": {"highest_filled": -5.7, "lowest_empty": -2.12}}, "dipole_e_Å": 0.32}, {"state": "the arriving gas", "is": "a molecule of N₂H₄", "lengths_Å": {"N145–H147": 1.02}, "stiff_vibrations_per_cm": [1305, 1338, 1673, 1686, 3441, 3453, 3547, 3556], "bonded_neighbours_Å": {"N145": "H148 1.01, H147 1.02, N146 1.43", "H147": "N145 1.02"}, "bader_charges_e": {"N145": -0.69, "H147": 0.33}, "homo_lumo_gap_eV": {"r²SCAN+rVV10": 5.77, "HSE06-D3(BJ)": 6.32}}, {"state": "the path's start", "is": "a minimum", "energy_eV": -0.59, "lengths_Å": {"H147–N109": 1.98, "Ga89–N145": 3.75, "N145–H147": 1.03, "Ga89–N109": 1.88}, "bonded_neighbours_Å": {"Ga89": "N109 1.88, N80 1.95, N83 1.95, N95 1.97", "N109": "H111 1.01, H110 1.02, Ga89 1.88", "N145": "H148 1.02, H147 1.03, N146 1.44", "H147": "N145 1.03"}, "bader_charges_e": {"Ga89": 1.7, "N109": -1.32, "N145": -0.77, "H147": 0.43, "sum over the atoms from the gas": -0.01}, "gap_eV": {"r²SCAN+rVV10": 2.59, "HSE06-D3(BJ)": 3.59}, "dipole_e_Å": 0.52}, {"state": "the saddle", "is": "a saddle", "energy_eV": 1.19, "lengths_Å": {"H147–N109": 1.09, "Ga89–N145": 2.37, "N145–H147": 1.53, "Ga89–N109": 2.1}, "angles_deg": {"N145–H147–N109": 139, "Ga89–N109–H147": 86, "H147–N145–Ga89": 68, "N109–Ga89–N145": 66}, "imaginary_wavenumber_per_cm": 214, "bonded_neighbours_Å": {"Ga89": "N83 1.96, N95 1.97, N80 2.05, N109 2.10, N145 2.37", "N109": "H111 1.01, H110 1.02, H147 1.09, Ga89 2.10", "N145": "H148 1.02, N146 1.46, Ga89 2.37", "H147": "N109 1.09"}, "bader_charges_e": {"Ga89": 1.73, "N109": -1.24, "N145": -0.88, "H147": 0.51}, "gap_eV": {"r²SCAN+rVV10": 2.0, "HSE06-D3(BJ)": 2.98}, "dipole_e_Å": 0.4}, {"state": "the path's end", "is": "a minimum", "energy_eV": -0.43, "lengths_Å": {"H147–N109": 1.02, "Ga89–N145": 1.9, "N145–H147": 2.13, "Ga89–N109": 4.57}, "bonded_neighbours_Å": {"Ga89": "N145 1.90, N80 1.95, N83 1.95, N95 1.95", "N109": "H111 1.01, H110 1.02, H147 1.02", "N145": "H148 1.02, N146 1.45, Ga89 1.90", "H147": "N109 1.02"}, "bader_charges_e": {"Ga89": 1.69, "N109": -1.12, "N145": -0.93, "H147": 0.4}, "gap_eV": {"r²SCAN+rVV10": 2.59, "HSE06-D3(BJ)": 3.59}, "dipole_e_Å": 0.45}, {"state": "the surface after the step", "is": "a minimum", "lengths_Å": {"Ga89–N145": 1.89}, "stiff_vibrations_per_cm": [1437, 1661, 3355, 3382, 3394, 3492], "bonded_neighbours_Å": {"Ga89": "N145 1.89, N83 1.95, N80 1.95, N95 1.95", "N145": "H148 1.02, N146 1.45, Ga89 1.89"}, "bader_charges_e": {"Ga89": 1.69, "N145": -0.92}, "gap_eV": {"r²SCAN+rVV10": 2.59, "HSE06-D3(BJ)": 3.58}, "band_edges_from_the_vacuum_eV": {"r²SCAN+rVV10": {"highest_filled": -4.95, "lowest_empty": -2.36}, "HSE06-D3(BJ)": {"highest_filled": -5.59, "lowest_empty": -2.0}}, "dipole_e_Å": 0.38}, {"state": "the leaving gas", "is": "a molecule of NH₃", "lengths_Å": {"H147–N109": 1.01}, "stiff_vibrations_per_cm": [1669, 1670, 3474, 3593, 3594], "bonded_neighbours_Å": {"N109": "H147 1.01, H110 1.01, H111 1.01", "H147": "N109 1.01"}, "bader_charges_e": {"N109": -1.05, "H147": 0.35}, "homo_lumo_gap_eV": {"r²SCAN+rVV10": 6.23, "HSE06-D3(BJ)": 6.76}}]}, "structures": {"about": "Positions in Å of the reacting groups and the atoms that hold them, with the vacuum along +z. The slab is periodic in its plane, so two bonded atoms may be printed a cell apart. The minima and saddles are r²SCAN+rVV10's.", "the path's start": "N80 9.91 1.72 16.61; N83 7.11 0.20 16.62; Ga89 8.24 1.47 17.57; N95 7.30 3.20 17.49; N109 8.46 0.98 19.38; H110 9.44 1.00 19.67; H111 8.05 0.09 19.62; N145 7.66 3.53 20.65; N146 8.97 4.13 20.72; H147 7.81 2.54 20.42; H148 7.17 3.59 21.55; H149 9.34 4.07 21.66; H150 8.89 5.12 20.48", "the saddle": "N80 9.84 1.71 16.70; N83 7.12 0.20 16.68; Ga89 8.11 1.50 17.77; N95 7.31 3.25 17.37; N109 8.86 0.43 19.42; H110 9.82 0.58 19.71; H111 8.57 -0.54 19.49; N145 7.03 2.01 19.83; N146 7.93 3.05 20.32; H147 8.11 0.95 20.01; H148 6.07 2.30 20.03; H149 7.95 3.02 21.33; H150 7.56 3.98 20.08", "the path's end": "N80 9.91 1.71 16.64; N83 7.11 0.19 16.62; Ga89 8.21 1.48 17.57; N95 7.30 3.21 17.48; N109 10.87 -0.53 20.70; H110 11.49 0.28 20.71; H111 10.71 -0.80 21.67; N145 8.38 0.83 19.35; N146 8.34 1.89 20.35; H147 9.99 -0.17 20.33; H148 7.64 0.15 19.53; H149 8.61 1.49 21.25; H150 7.40 2.26 20.46"}, "notes_on_the_results": {"doubts": ["Another proposed path, which might be lower, came to nothing in DFT. It reacted in another way first."]}, "run_times": ["search for the step's paths with the learned potential PET-MAD and D3(BJ) (150 atoms): 10,657 s on 16 vCPUs (AMD EPYC).", "first guesses at the step's saddles with the learned potential PET-MAD and D3(BJ) (150 atoms): 530 s on 16 vCPUs (AMD EPYC).", "searches for saddles and their ends with a learned potential, and not DFT, 3 runs (150 atoms): 32 to 201 s each on one shared H100.", "turning groups about their bonds, with no energies: 3 s on 4 vCPUs (AMD EPYC).", "relaxations with a learned potential, and not DFT, 2 runs (146 to 150 atoms): 40 s each on one shared H100.", "checks of the proposed structures with the learned potential PET-MAD and D3(BJ), 2 runs (150 atoms): 35 to 229 s each on 8 vCPUs (AMD EPYC, Intel Xeon).", "r²SCAN+rVV10 relaxation in our DFT code, with the learned potential PET-MAD choosing the steps, 11 runs (144 to 150 atoms): 33 to 111 s each on 16 vCPUs (AMD EPYC, Intel Xeon).", "r²SCAN+rVV10 single point in our DFT code, with a search for lower electronic states, 14 runs (144 to 150 atoms): 41 to 143 s each on 16 vCPUs (AMD EPYC, AMD EPYC 9755, Intel Xeon, Intel Xeon 6975P-C).", "r²SCAN+rVV10 relaxation of a molecule in our DFT code, with the learned potential PET-MAD choosing the steps, 2 runs (4 to 6 atoms): 12 to 20 s each on 8 vCPUs (AMD EPYC).", "r²SCAN+rVV10 single point of a molecule in our DFT code, with a search for lower electronic states, 2 runs (4 to 6 atoms): 12 to 43 s each on 8 vCPUs (AMD EPYC, Intel Xeon).", "r²SCAN+rVV10 search for saddles and their ends in our DFT code, with the learned potential PET-MAD choosing the steps (150 atoms): 11,242 s on 16 vCPUs (Intel Xeon).", "search for the lowest product with the learned potential PET-MAD and D3(BJ) (150 atoms): 389 s on 16 vCPUs (Intel Xeon).", "rev-vdW-DF2 single point in our DFT code, with a search for lower electronic states, 2 runs (144 to 146 atoms): 38 to 48 s each on 16 vCPUs (AMD EPYC).", "RPBE single point in our DFT code, with a search for lower electronic states, 2 runs (144 to 146 atoms): 24 to 35 s each on 16 vCPUs (AMD EPYC).", "HSE06-D3(BJ) single point in our DFT code, with a search for lower electronic states (146 atoms): 231 s on 16 vCPUs (Intel Xeon).", "ωB97M-V single point in our DFT code, with a search for lower electronic states (146 atoms): 26 s on one H100.", "rev-vdW-DF2 single point of a molecule in our DFT code, with a search for lower electronic states, 2 runs (4 to 6 atoms): 9 to 30 s each on 8 vCPUs (AMD EPYC, Intel Xeon).", "RPBE single point of a molecule in our DFT code, with a search for lower electronic states, 2 runs (4 to 6 atoms): 5 to 17 s each on 8 vCPUs (AMD EPYC, Intel Xeon).", "HSE06-D3(BJ) single point of a molecule in our DFT code, with a search for lower electronic states, 2 runs (4 to 6 atoms): 11 to 29 s each on 8 vCPUs (AMD EPYC, Intel Xeon).", "ωB97M-V single point of a molecule in our DFT code, with a search for lower electronic states, 2 runs (4 to 6 atoms): 32 to 74 s each on 8 vCPUs (AMD EPYC, Intel Xeon).", "HSE06-D3(BJ) single point in our DFT code, with a search for lower electronic states (144 atoms): 19 s on one H200.", "ωB97M-V single point in our DFT code, with a search for lower electronic states (144 atoms): 28 s on one H200.", "rev-vdW-DF2 single points on 4 structures in our DFT code, with a search for lower electronic states (150 atoms): 159 s on 16 vCPUs (AMD EPYC).", "RPBE single points on 4 structures in our DFT code, with a search for lower electronic states (150 atoms): 116 s on 16 vCPUs (AMD EPYC).", "HSE06-D3(BJ) single points on 4 structures in our DFT code, with a search for lower electronic states (150 atoms): 52 s on one H100.", "ωB97M-V single points on 4 structures in our DFT code, with a search for lower electronic states (150 atoms): 2,371 s on 16 vCPUs (AMD EPYC).", "r²SCAN+rVV10 force constants by finite differences in our DFT code, 5 runs (144 to 150 atoms): 285 to 673 s each on 16 vCPUs (AMD EPYC).", "r²SCAN+rVV10 force constants by finite differences in our DFT code, 2 runs (4 to 6 atoms): 61 to 105 s each on 8 vCPUs (AMD EPYC, Intel Xeon)."]}